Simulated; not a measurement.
{"formula": "La2SiO4(CN2)", "space_group": "P2_1/c", "property": "Bader charges", "method": {"name": "r²SCAN, with Bader's analysis of the density", "program": "our DFT code", "known_error": "In our tests on over 100 crystals, our DFT code's and VASP's mean charges of an element differed by 0.01 e in the median, and by about 0.3 e at most, in perchlorates, where our DFT code's match a calculation with all the electrons."}, "notes": ["A Bader charge is not an oxidation state: in a salt it's usually smaller, and in an alloy it also counts how the atoms share the space.", "Our own script averages the atoms' charges, and gives any maximum of the density on a bond between two like atoms of a non-metal or metalloid to those atoms.", "The remaining notes are on the crystal's structure and ground state.", "The gap in r²SCAN is typically 20 to 30% too narrow, by our tests."], "structure": {"cell": {"a": 6.521, "b": 12.83, "c": 6.663, "beta": 105.29}, "sites": [["La", "4e", 0.0296, 0.1455, 0.3288], ["La", "4e", 0.4128, 0.5987, 0.7188], ["Si", "4e", 0.0919, 0.0994, 0.811], ["C", "4e", 0.4736, 0.6524, 0.2337], ["O", "4e", 0.0246, 0.6656, 0.5425], ["O", "4e", 0.1062, 0.5517, 0.8704], ["O", "4e", 0.222, 0.18, 0.7022], ["O", "4e", 0.2536, 0.007, 0.9122], ["N", "4e", 0.3708, 0.7048, 0.3266], ["N", "4e", 0.4261, 0.0982, 0.3593]], "relaxed_in": "r²SCAN", "starting_structure": "a calculated one from the Materials Project"}, "values": {"mean_charges_e": {"La": 2.23, "Si": 3.3, "C": 1.73, "O": -1.57, "N": -1.6}, "mean_basin_volumes_Å3": {"La": 18.2, "Si": 2.8, "C": 5.8, "O": 14.5, "N": 15.7}}, "ground_state": {"method": "r²SCAN", "program": "our DFT code", "energy_above_hull_meV_per_atom": 0, "magnetic_order": "none"}, "run_times": {"this_property": ["Our DFT code, r²SCAN single point with Bader charges (40 atoms, 80 k-points): 32 s on 16 vCPUs (AMD EPYC)."]}}